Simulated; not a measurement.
{"formula": "Ti3Pt2Au", "space_group": "P4/mmm", "property": "magnetic ground state among collinear orders", "method": {"name": "r²SCAN", "program": "dft", "known_error": "On metals with no moment on V to Ni or in an f shell in our tests, it told rightly whether a magnet has a net moment or is an antiferromagnet in 4 of 7, gave moments to 7 of 18 that have no magnetic order, and made weak magnets' moments several times too large. Its competing phases and elements may have used any of our builds. Put on one zero, their energies agreed within 0.13 meV per atom in nine of ten, but about one magnetic run in fifty ended in another state."}, "notes": ["The moments are spins alone, and a site's is that within a sphere whose radius is about 0.4 of its atom's shortest bond.", "A label such as Ti1 counts that element's sites, in the structure's order.", "The values with spin–orbit coupling rest on a further run, with no atom moved and the spins started along c. All the others leave it out.", "r²SCAN can give a metal moments that are too large, or that the real one lacks, and can choose the wrong order."], "caution": "Some of these results are doubtful; see the notes after them.", "values": {"magnetic_order": "antiferromagnetic", "kind_of_order_is_decided_in_this_method": false, "net_moment_μB_per_formula_unit": 0.0, "site_moments_μB": {"Ti1": [0.62, -0.62], "Ti2": [0.71, -0.71]}, "with_spin_orbit": {"sizes_of_spin_moments_μB": {"Ti": 0.68}}, "without_it_on_the_same_k_points": {"sizes_of_spin_moments_μB": {"Ti": 0.69}}, "list_of_orders": [{"order": "the ground state's order (spins opposed in none of the Ti1–Ti1 pairs at 2.83 Å, all of the Ti1–Ti2 pairs at 3.85 Å and all of the Ti2–Ti2 pairs at 4.14 Å)", "energy_meV_per_magnetic_atom": -10.2}, {"order": "spins opposed in none of the Ti1–Ti1 pairs at 2.83 Å, all of the Ti1–Ti2 pairs at 3.85 Å and none of the Ti2–Ti2 pairs at 4.14 Å", "energy_meV_per_magnetic_atom": -9.5}, {"order": "spins opposed in none of the Ti1–Ti1 pairs at 2.83 Å, half of the Ti1–Ti2 pairs at 3.85 Å and all of the Ti2–Ti2 pairs at 4.14 Å", "energy_meV_per_magnetic_atom": -5.8}, {"order": "parallel spins", "energy_meV_per_magnetic_atom": 0}]}, "structure": {"cell": {"a": 2.841, "c": 11.785}, "sites": [["Ti", "1a", 0, 0, 0], ["Ti", "2g", 0, 0, 0.3254], ["Pt", "2h", 0.5, 0.5, 0.1637], ["Au", "1d", 0.5, 0.5, 0.5]], "relaxed_in": "r²SCAN", "starting_structure": "a calculated one from the Alexandria database"}, "ground_state": {"method": "r²SCAN", "program": "dft", "energy_above_hull_meV_per_atom": 34}, "notes_on_the_results": {"notes": ["By their coarse meshes of k-points, the list's energies can be several meV off.", "The magnetic order is undecided, since the lowest states are too close to rank with confidence. One of them has a net moment of 1.0 μB per formula unit, and the values are for another. Spins are parallel out to 2.84 Å, and opposed in all of the Ti1–Ti2 pairs at 3.83 Å and in none of the Ti1–Ti1 pairs at 4.02 Å. The spins form alternating (001) layers, 3.8 to 4.1 Å apart.", "This is the lowest state found from 14 collinear starts. The list's distances and energies, per Ti, are from rougher runs with fewer k-points, on the structure relaxed from parallel spins. With the two compared states relaxed and with the full k-points, this state lies 11.3 meV per Ti below parallel spins. The list leaves out further states, from −0.5 up."]}}